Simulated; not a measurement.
{"formula": "MgHgTe2", "space_group": "I-42d", "property": "point defect", "of": {"defect": "F on Te's site"}, "method": {"name": "r²SCAN+rVV10 supercell at one k-point, searched from several starting structures in PBEsol, corrected for its size, and set against HSE06's band edges", "program": "VASP 6.6.1, with our DFT code for the band edges and the permittivity, and pydefect 0.10.1 for the correction"}, "notes": ["Charges from +1 to −3 were calculated, in a supercell of 48 atoms whose images lie 12.1 Å apart. There, at one mean-value k-point, away from Γ, VASP relaxed 21 defect structures with PBEsol, and then, with r²SCAN+rVV10, the best at each charge that the defect held. A relaxation stops, often at its first step in the second functional, once it is predicted to gain under 4 meV more in the first or 8 meV in the second, and that gain is counted. One that runs out of steps may have up to 50 meV left. The size correction (after Kumagai and Oba) uses a static permittivity of 12.3 to 13.8 by axis.", "F₂ is taken as no richer than at 1000 K and 1 bar, and all else is at 0 K.", "The remaining notes are on the crystal's structure and ground state.", "The gap in r²SCAN+rVV10 is typically 20 to 30% too narrow, by our tests.", "With spin–orbit coupling a gap in r²SCAN+rVV10 is usually too narrow, so it needn't be nearer the real one than the gap without."], "caution": "Some of these results are doubtful; see the notes after them.", "structure": {"cell": {"a": 6.464, "c": 13.029}, "sites": [["Mg", "4a", 0, 0, 0], ["Hg", "4b", 0, 0, 0.5], ["Te", "8d", 0.2431, 0.25, 0.125]], "relaxed_in": "r²SCAN+rVV10", "starting_structure": "a calculated one from the Alexandria database"}, "values": {"host_band_gap_eV": 1.63, "stable_charges": [1, -1, -3], "transition_levels": [{"charges": "+1/-1", "above_valence_band_eV": 1.09, "below_conduction_band_eV": 0.54}, {"charges": "-1/-3", "above_valence_band_eV": 1.59, "below_conduction_band_eV": 0.04}], "formation_energy_with_fermi_level_at_valence_band_top_eV": {"+1": 0.48, "-1": 2.67, "-2": 4.51, "-3": 5.86}, "formation_energy_with_fermi_level_in_mid_gap_eV": 1.3, "growth_for_these_energies": {"favours_the_defect": "most", "chemical_potentials_from_elements_at_0_K_eV": {"F": -4.94, "Te": -0.32}, "in_equilibrium_with": ["the phases into which the crystal would decompose, in its place", "elemental Hg", "solid HgTe from the Materials Project", "solid MgTe from the Materials Project", "solid MgF₂ from the Materials Project"]}, "capture_of_a_carrier": {"charge_before": -3, "captures": "hole", "zero_phonon_line_eV": 1.35, "relaxation_energy_eV": 0.37, "mean_phonon_energy_meV": 13, "huang_rhys_factor": null, "classical_barrier_to_nonradiative_capture_eV": 0.66, "emission_peak_if_radiative_eV": 0.98, "emission_width_at_300_K_eV": 0.33}}, "ground_state": {"method": "r²SCAN+rVV10", "program": "our DFT code", "energy_above_hull_meV_per_atom": 15, "magnetic_order": "none"}, "notes_on_the_results": {"notes": ["Aligned by the mean electrostatic potential, HSE06's valence-band top lies 0.24 eV below r²SCAN+rVV10's, and its conduction-band bottom 0.14 eV above r²SCAN+rVV10's, whose gap is 1.25 eV with the supercell's settings. These values leave out spin–orbit coupling, which narrows the ground state's gap by 0.24 eV. Unless it is said below, a deep level stays put while those edges move, so its depth changes by that edge's shift.", "The level (+1/−1) takes more than one electron at once (negative U), and there the charge 0 lies 0.32 eV higher with its electron self-trapped (and its self-interaction taken out). The level (−1/−3) takes more than one electron at once (negative U), and there the charge −2 lies 0.24 eV higher.", "At a charge of +1, it has 2 Mg at 1.91 Å, where Te had 2 Mg at 2.78 Å and 2 Hg at 2.83 Å (of which 2 Hg are now 4.26 to 4.34 Å away), and lies 1.1 Å off the site, and 2 Hg atoms have moved 0.7 to 0.8 Å away from the defect's site. At a charge of −1, it has 2 Mg at 1.90 Å, where Te had 2 Mg at 2.78 Å and 2 Hg at 2.83 Å (of which 2 Hg are now 3.36 to 3.47 Å away), and lies 1.4 Å off the site, and one Hg atom has moved 1.1 Å towards the defect's site. At a charge of −3, it has 2 Mg at 1.90 Å, where Te had 2 Mg at 2.78 Å and 2 Hg at 2.83 Å (of which 2 Hg are now 3.30 Å away), and lies 2.1 Å off the site, and 2 Hg atoms have moved 1.6 Å towards the defect's site.", "These energies put the crystal 15 meV per atom above its competing phases of other formulas, which is within the functional's error, so it is taken as level with them, which narrows the chemical potentials' range or fixes them.", "At a charge of −3 the defect can capture a hole from the valence-band top, which frees 1.35 eV. The atoms then move, by 18.5 amu^½ Å in mass-weighted distance, and give 0.37 eV to phonons, so the emission peaks at 0.98 eV. Of that relaxation, 0.08 eV is the correction for the cell's size, mostly for the ions' polarisation beyond it. The motion and its forces are only those within the cell. By the forces that set off that motion, the phonons' mean energy is 13 meV, and so the Huang–Rhys factor is 28. That makes the band 0.16 eV wide at half its height in the cold, and 0.33 eV at 300 K. The two states' parabolas cross 0.66 eV up, which is the classical barrier to capture without light. Any error in HSE06's gap passes into these energies. This capture is at the level (−2/−3), 1.35 eV above the valence-band top and 0.28 eV below the conduction-band bottom. That isn't among the levels above, since the state at a charge of −2 misses being stable by 0.24 eV where it comes nearest. In that state, with one unpaired electron and 50% of the atoms' spin on two Hg, it has 2 Mg at 1.90 Å, where Te had 2 Mg at 2.78 Å and 2 Hg at 2.83 Å (of which 2 Hg are now 3.20 to 3.24 Å away), and lies 1.7 Å off the site, and 2 Hg atoms have moved 1.0 Å towards the defect's site. Stiff modes rule the phonons' mean energy, and far softer ones the atoms' motion, so that Huang–Rhys factor can't be trusted. In our tests in GaN, this method's emission peaks were 0.15 to 0.9 eV too low.", "That near the conduction-band bottom, and at so high a charge, (−1/−3) may not lie in the gap at all, given the error of the correction for the cell's size.", "With the Fermi level at the valence-band top, the formation energy is 1.90 eV at a charge of 0. By these runs that charge is never stable.", "The size correction reaches 1.5 eV, so the energy at a charge of −3 is less sure. The level (−1/−3) lies inside r²SCAN's own conduction band, and would leave the gap if it moved with that edge to HSE06's. At a charge of −3 it has moved so far that it is really an interstitial beside a vacancy. Only the nearest neighbours are listed, so longer bonds may be left out.", "Another form of this crystal is 3 meV per atom lower, so this one may be unstable to a distortion that this supercell can't hold."], "on_the_method": {"known_error": "Twenty donors' levels were 0.15 eV from measured ones on average, but the seven deeper than 0.1 eV were 0.4 off and the worst 1.4; formation energies were 0.5 eV off for Schottky and Frenkel pairs, nearly all in halides, and a like calculation of neutral oxygen vacancies was 0.8 eV off."}}, "run_times": {"this_property": ["Our DFT code, r²SCAN single point, 2 runs (8 atoms): 9 s (32 k-points) and 13 s (147 k-points) on 4 vCPUs (AMD EPYC).", "Our DFT code, r²SCAN single point with band energies, 3 runs (8 atoms): from 9 s (32 k-points, bands at 3 k-points) to 14 s (75 k-points, bands at 4 k-points) on 4 vCPUs (AMD EPYC), summing to 36 s.", "Our DFT code, HSE06 single point (8 atoms, 75 k-points): 50 s on 16 vCPUs (AMD EPYC).", "Our DFT code, r²SCAN DFPT Γ-point phonons, permittivity and Born charges with their ground state (8 atoms, 75 k-points, further k-points of its own for the field's response): 32 s on 16 vCPUs (AMD EPYC).", "pydefect, finite-size charge corrections, 27 runs: 2 to 3 s each on 4 vCPUs (AMD EPYC), summing to 67 s.", "Its runs, timed or not, include those on the perfect crystal, and any on an element, but not those behind its hull of competing phases."]}}